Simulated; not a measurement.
{"formula": "NiS6F2", "space_group": "C2/m", "property": "effective masses", "method": {"name": "r²SCAN+rVV10 without spin–orbit coupling or phonons, as the bare bands' conductivity masses, averaged over each edge's carriers at 300 K", "program": "The DFT code and BoltzTraP2 26.3.1"}, "notes": ["A carrier's mass is the harmonic mean over directions.", "The distance to the next band is the least at one k-point, among the states within 0.1 eV of the edge.", "The masses are averaged over magnetic domains.", "The moments are held in their order, which a real crystal may have lost at 300 K. Another order, even of nearly the same energy, can halve or double a heavy mass.", "The remaining notes are on the crystal's structure and ground state.", "Without a U, the gap in r²SCAN+rVV10 of a compound with moments on an open d shell can be several times too narrow.", "r²SCAN+rVV10 can choose the wrong magnetic order, or give one to a crystal that really has none."], "caution": "Some of these results are doubtful; see the notes after them.", "values": {"electron_mass_mₑ": 5.3, "electron_masses_by_direction_mₑ": {"at 10° from [10−1]": 3.8, "along b": 4.5, "at 32° from the normal to the ab plane": 12}, "electron_mass_within_layers_mₑ": 5.8, "electron_density_of_states_mass_mₑ": 9.0, "effective_density_of_conduction_states_at_300_K_per_cm3": 6.8e+20, "distance_to_the_next_conduction_band_of_its_spin_eV": 0.1, "hole_mass_mₑ": 1.9, "hole_masses_by_direction_mₑ": {"at 23° from the normal to the ab plane": 1.3, "along [10−1]": 2.3, "along b": 3.1}, "hole_mass_within_layers_mₑ": 1.6, "hole_density_of_states_mass_mₑ": 3.1, "effective_density_of_valence_states_at_300_K_per_cm3": 1.3e+20, "distance_to_the_next_valence_band_of_its_spin_eV": 0.06}, "structure": {"cell": {"a": 8.356, "b": 10.704, "c": 3.475, "beta": 92.2}, "sites": [["Ni", "2a", 0, 0, 0], ["S", "4i", 0.2809, 0, 0.1286], ["S", "8j", 0.1111, 0.3466, 0.1308], ["F", "4h", 0, 0.1131, 0.5]], "relaxed_in": "r²SCAN+rVV10", "starting_structure": "a calculated one from the Alexandria database"}, "ground_state": {"method": "r²SCAN+rVV10", "program": "dft", "energy_above_hull_meV_per_atom": 212, "magnetic_order": "antiferromagnetic"}, "notes_on_the_results": {"notes": ["The gap of these bands, 1.34 eV, is well under HSE06's, 2.34, but HSE06 can overstate the gaps of such compounds, so either may be the nearer.", "The magnetic cell is twice as large as the crystal's primitive cell. That folds the bands, so the next band can be the same one, brought from another wavevector."], "on_the_method": {"known_error": "We have no test on magnets or on bands as narrow as its electrons', whose masses depend strongly on the functional, and whose real carriers often hop as small polarons."}}, "run_times": {"this_property": ["r²SCAN+rVV10 single point with band energies, 6 runs (18 atoms, 162 k-points, spin-polarised): from 17 s (bands at 2 k-points) to 51 s (bands at 268 k-points) on 16 vCPUs (AMD EPYC), summing to 3.9 min.", "BoltzTraP2, band interpolation and Boltzmann transport (18 atoms, 12 bands, 614 irreducible k-points): 9 s on 4 vCPUs (Intel Xeon).", "Together these used 63 vCPU-minutes."]}}